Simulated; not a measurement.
{"formula": "Zn2SnSiAs4", "space_group": "I-42m", "property": "dielectric response", "method": {"name": "r²SCAN perturbation theory, at 0 K", "program": "dft", "known_error": "In our tests against measurements, in r²SCAN, electronic permittivities of main-group and closed-shell compounds were typically 4% too high (65 crystals), and static ones under 20 were 4% off (85, mostly measured at room temperature)."}, "notes": ["In our tests on crystals that have gaps under 1.5 eV and no Pb or Bi, the electronic permittivity was up to 40% off.", "The indices and the reflectance, at normal incidence, hold well below the gap and above the vibrations, and the polarisability is by Clausius and Mossotti's relation. A single permittivity is a mean over directions, and the single index and the reflectance follow from the mean electronic permittivity. The principal indices are listed lowest first, and the birefringence is their spread.", "Tensors have x along a and y in the plane of a and b, and a Born tensor is that of the atom at its site's listed position, with a row for each direction of the field.", "The listed frequencies are harmonic, at Γ and transverse, with each degenerate set given once. Stability away from Γ wasn't calculated.", "The static permittivity is for a cell that keeps its shape, so it leaves out any part from a piezoelectric strain.", "The values leave out spin–orbit coupling."], "caution": "Some of these results are doubtful; see the notes after them.", "values": {"static_permittivity": 14.9, "electronic_permittivity": 13.0, "ionic_permittivity": 1.98, "refractive_index": 3.6, "principal_refractive_indices": [3.543, 3.628, 3.628], "birefringence": 0.085, "reflectance_below_the_gap": 0.319, "electronic_polarisability_Å3_per_formula_unit": 35.5, "static_permittivity_tensor": [[15.1, 0, 0], [0, 15.1, 0], [0, 0, 14.7]], "electronic_permittivity_tensor": [[13.2, 0, 0], [0, 13.2, 0], [0, 0, 12.6]], "born_charges_e": [{"site": "Zn", "mean": 1.77, "tensor": [[1.66, -0.13, 0], [0.13, 1.66, 0], [0, 0, 1.99]]}, {"site": "Sn", "mean": 2.48, "tensor": [[2.6, 0, 0], [0, 2.6, 0], [0, 0, 2.25]]}, {"site": "Si", "mean": 1.86, "tensor": [[1.91, 0, 0], [0, 1.91, 0], [0, 0, 1.76]]}, {"site": "As", "mean": -1.97, "tensor": [[-1.96, -0.29, 0.23], [-0.29, -1.96, 0.23], [0.12, 0.12, -2.0]]}], "infrared_active_frequencies_cm-1": [71, 101, 116, 194, 198, 222, 231, 240, 357, 407], "permittivity_that_each_adds": [0.0, 0.06, 0.11, 0.35, 0.39, 0.05, 0.15, 0.4, 0.36, 0.12], "other_optical_frequencies_cm-1": [86, 189, 192, 218, 246], "highest_polar_longitudinal_frequency_cm-1": 413}, "structure": {"cell": {"a": 5.702, "c": 11.432}, "sites": [["Zn", "4d", 0, 0.5, 0.25], ["Sn", "2a", 0, 0, 0], ["Si", "2b", 0, 0, 0.5], ["As", "8i", 0.2297, 0.2297, 0.3697]], "relaxed_in": "r²SCAN", "starting_structure": "a calculated one from the Alexandria database"}, "ground_state": {"method": "r²SCAN", "program": "dft", "energy_above_hull_meV_per_atom": 15, "magnetic_order": "none"}, "notes_on_the_results": {"notes": ["The k-mesh may be coarse for the vibrations. It wasn't refined further, since a small error in their forces would change the static permittivity by under 4%.", "The least direct gap is only 0.40 eV in r²SCAN, whose gaps are usually too narrow, so the electronic permittivity and the figures that follow from it may be too large. In our tests r²SCAN's ε∞ was 7% above measurement in GaAs, but 29% in Cu₂O, whose band edge has d states.", "Of the 1.98 that the ions add to the mean permittivity, 0.40 comes from the vibration at 240 cm⁻¹ (kinetic energy 55% As and 44% Zn), 0.39 from that at 198 cm⁻¹ (73% Zn and 22% As) and 0.36 from that at 357 cm⁻¹ (81% Si and 18% As). The lowest vibration that adds 0.1 or more is at 116 cm⁻¹ (46% As and 46% Zn), and adds 0.11. The polar vibrations' mean frequency, weighted by what each adds and taken over inverse squares, is 214 cm⁻¹. That leaves out those under 116 cm⁻¹, which together add only 0.06.", "The lowest optical vibration's kinetic energy is 40% As, 29% Zn and 28% Sn, and the highest one's 83% Si and 16% As.", "The remaining notes are on the crystal's structure and ground state.", "In r²SCAN, a gap as narrow as this crystal's is often half the real one, or less."]}, "run_times": {"this_property": ["r²SCAN DFPT Γ-point phonons, permittivity and Born charges with their ground state (8 atoms, 200 k-points, further k-points of its own for the field's response): 1.8 min on 16 vCPUs (AMD EPYC)."]}}